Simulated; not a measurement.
{"formula": "Ba3GaSb", "space_group": "C2/m", "property": "relaxed structure and formation energy", "method": {"name": "r²SCAN+rVV10", "program": "dft", "known_error": "On compounds with a large volume per atom in our tests, it missed measured formation enthalpies by 0.06 eV per atom and volumes by 1.7% on average. Its competing phases and elements may have used any of our builds. Put on one zero, their energies agreed within 0.13 meV per atom in nine of ten, but about one magnetic run in fifty ended in another state."}, "notes": ["The values with spin–orbit coupling rest on a further run, with no atom moved and the spins started along c. All the others leave it out.", "The hull is built from a list of measured and predicted phases of these elements, in the same method. Most of those were relaxed by a learned potential and then loosely by DFT, which in a few left the potential's cell as it was.", "The states at the Fermi level are averaged over about 0.1 eV.", "A label such as Ba1 counts that element's sites, in the structure's order.", "The formation energy is relative to bcc Ba, α-Ga and rhombohedral Sb.", "Our list of phases has no other structure of this formula, so none was compared."], "caution": "Some of these results are doubtful; see the notes after them.", "values": {"formation_energy_eV_per_atom": -0.791, "energy_above_hull_meV_per_atom": 88, "cohesive_energy_eV_per_atom": 3.29, "band_gap_eV": 0.0, "states_at_fermi_level_per_eV_per_atom": 0.18, "unenhanced_sommerfeld_coefficient_mJ_per_K2_per_mol_of_atoms": 0.43, "density_g_per_cm3": 4.91, "volume_Å3_per_atom": 40.82, "magnetic_order": "ferromagnetic", "kind_of_order_is_decided_in_this_method": false, "net_moment_μB_per_formula_unit": 0.02, "formation_energy_with_spin_orbit_eV_per_atom": -0.793, "band_gap_with_spin_orbit_eV": 0.0, "states_at_fermi_level_with_spin_orbit_per_eV_per_atom": 0.18, "dimensions_of_bonding": 3, "is_polar": false, "nearest_neighbours_Å": {"Ga–Ga": 2.84, "Ba–Ga": 3.26, "Ba–Sb": 3.48, "Ba–Ba": 3.52}, "neighbours": {"Ba1": "5 Ba (1 at 3.52 and 4 at 4.50 Å), 4 Sb (2 at 3.56 and 2 at 3.70 Å) and 1 Ga at 3.83 Å", "Ba2": "3 Ga (2 at 3.55 and 1 at 3.60 Å), 3 Sb (2 at 3.58 and 1 at 3.60 Å) and 6 Ba (2 at 4.03, 2 at 4.24 and 2 at 4.50 Å)", "Ba3": "3 Ga (1 at 3.26 and 2 at 3.34 Å), 1 Sb at 3.48 Å and 5 Ba (1 at 3.95, 2 at 4.03 and 2 at 4.50 Å)", "Ga": "2 Ga at 2.84 Å (110° apart) and 7 Ba at 3.26 to 3.83 Å", "Sb": "8 Ba at 3.48 to 3.70 Å"}, "lowest_mixture_of_other_formulas": [{"formula": "Ba5Sb3", "space_group": "P6_3/mcm", "share_of_atoms": 0.533, "formation_energy_eV_per_atom": -1.262, "structure_is_from": "the Materials Project"}, {"formula": "Ba3Ga2", "space_group": "C2/c", "share_of_atoms": 0.267, "formation_energy_eV_per_atom": -0.416, "structure_is_by_analogy": true}, {"formula": "Ba8Ga7", "space_group": "P2_13", "share_of_atoms": 0.2, "formation_energy_eV_per_atom": -0.475, "structure_is_from": "the Materials Project"}], "energy_above_that_mixture_meV_per_atom": 88}, "structure": {"cell": {"a": 18.238, "b": 4.66, "c": 9.651, "beta": 95.49}, "sites": [["Ba", "4i", 0.0482, 0, 0.1669], ["Ba", "4i", 0.2397, 0, 0.8157], ["Ba", "4i", 0.3937, 0, 0.4387], ["Ga", "4i", 0.215, 0, 0.4409], ["Sb", "4i", 0.3934, 0, 0.0785]], "relaxed_in": "r²SCAN+rVV10", "before_relaxation": {"source": "a calculated one from the Alexandria database", "space_group": "P-1", "cell": {"a": 4.716, "b": 9.518, "c": 9.81, "alpha": 85.9, "beta": 89.92, "gamma": 75.83}, "sites": [["Ba", "2i", 0.0485, 0.4045, 0.168], ["Ba", "2i", 0.2398, 0.0197, 0.8166], ["Ba", "2i", 0.3864, 0.7148, 0.4331], ["Ga", "2i", 0.2176, 0.0709, 0.4414], ["Sb", "2i", 0.3921, 0.7152, 0.0744]]}}, "notes_on_the_results": {"notes": ["DFT reaches this structure both by itself and after a learned potential has taken the relaxation's first steps. No distortion of lower symmetry was looked for, except any that an order of spins or orbitals brings, so the crystal may be unstable against one.", "The crystal's relaxation began in space group P-1 with 10 atoms in the primitive cell, and ended within 0.03 Å of the higher symmetry of space group C2/m.", "The magnetic order is undecided, since a rougher run with opposed spins, which are slight within the atomic spheres, ended near or below parallel spins and wasn't followed up. DFT often gives a metal weak moments that the real one lacks, so this one's may not be real.", "It has no gap, as the valence and conduction bands overlap, by at least 0.25 eV.", "With spin–orbit coupling it has no gap, as the valence and conduction bands, of both spins together, overlap by at least 0.24 eV. Without it there is none, as they overlap by at least 0.24 eV. The two overlaps come from different k-points, so a change in them needn't all be the coupling's."]}, "run_times": {"relaxation_and_ground_state": ["The learned potential PET-MAD, first guess at the structure, which DFT may not use (10 atoms): 14 s on 4 vCPUs (AMD EPYC).", "r²SCAN+rVV10 single point, 12 runs: from 11 s (10 atoms, 24 k-points, spin-polarised) to 47 s (20 atoms, 60 k-points, spin-polarised, light settings) on 16 vCPUs, summing to 5.2 min.", "r²SCAN+rVV10 relaxation, 9 runs: from 26 s (10 atoms, 264 k-points, 2 steps) to 2.9 min (20 atoms, 144 k-points, spin-polarised, 2 steps) on 16 vCPUs (AMD EPYC), summing to 9.1 min.", "r²SCAN+rVV10 single point with band energies, 2 runs (10 atoms, 288 k-points, spin-polarised): 62 s (bands at 37 k-points) and 2.1 min (bands at 286 k-points) on 16 vCPUs (AMD EPYC).", "r²SCAN+rVV10 single point with density of states (10 atoms, 56 k-points, 448-point k-mesh for the density of states, spin-polarised): 30 s on 16 vCPUs (Intel Xeon).", "r²SCAN+rVV10+SOC single point with density of states (10 atoms, 56 k-points, 448-point k-mesh for the density of states): 1.9 min on 16 vCPUs (AMD EPYC).", "r²SCAN+rVV10+SOC single point with band energies (10 atoms, 56 k-points, bands at 20 k-points): 49 s on 16 vCPUs (AMD EPYC).", "Together these used 5.5 vCPU-hours."]}}